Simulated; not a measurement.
{"material": "amorphous SiO₂/largely crystalline HfO₂ with an oxide layer of Ge", "family": "dipole layers between amorphous silica and largely crystalline hafnia", "design": {"dopant": "Ge", "codopant": null, "share": 50}, "added_cations_1e14_per_cm2": {"Ge": 7.26}, "method": "Learned potentials made this structure. NEP89 quenched the two films, and PET-MAD relaxed them, and then, with every mass set to 25 u, melted the middle of the stack at 5000 K, held it at 3200 K for 4.5 ps, cooled it to 1400 K in 9 ps and then to 100 K, and relaxed it. r²SCAN at 500 eV (PAW, Γ point, dipole correction) then relaxed it for up to 12 steps, towards 0.12 eV/Å. Atoms tagged 0 stayed where the potentials put them, and those tagged 2 moved as one body. The undoped stacks' and crystalline oxides' values were calculated beforehand in the DFT code, with the same PAW files. A threshold shift is the vacuum step of a blank, which is the same stack with a layer of HfO₂, less this stack's.", "check_against_measurements": "This method missed its check: for six elements, differences between mean shifts were 0.32 V off, where 0.25 was allowed and predicting no change gives 0.44. That supports a large change's direction, and not its size. The other quantities are unchecked. No measured shift was compared for Ge.", "limits": "There is no silicon channel, gate metal or fixed charge, and the layer was put at the interface by hand. The potentials have no explicit long-range electrostatics. PET-MAD's energies favour large dipoles more than r²SCAN's do, so it probably exaggerates differences between layers. The slab's free faces can set its gap. The melt's height is fixed by an assumed volume for each oxide, which the added thickness mostly repeats.", "note": "This is one small glass. Its step scatters from glass to glass by 0.6 to 1.2 V, depending on the layer, so only the mean of many is a prediction. A state's shares are as the DFT code divides it among the atoms, and another division would give other shares.", "zero_of_the_shifts": "The blank only adds HfO₂ to HfO₂, which should shift nothing, yet its vacuum step lies 0.26 ± 0.05 V from that of the stack with no layer, for an unknown cause. So the zero of these shifts is unsure by about that much, and those from the blank were mostly more negative than the measured ones.", "threshold_shift_of_all_cells_V": {"mean": 0.011, "standard_error": 0.078, "cells": 122, "mean_from_the_stack_with_no_layer": 0.277}, "r2SCAN": {"vacuum_step_hafnia_less_silica_eV": -1.429, "slab_gap_eV": 3.631, "highest_filled_state_shares": {"O": 0.95, "Si": 0.0, "Hf": 0.05, "Ge": 0.0}, "lowest_empty_state_shares": {"O": 0.56, "Si": 0.05, "Hf": 0.02, "Ge": 0.37}, "threshold_shift_V": -0.495, "largest_force_left_eV_per_angstrom": 0.086, "dopants": {"Ge": {"effective_coordination_number": 4.09, "oxygen_bond_angstrom": 1.766, "share_of_its_oxygens_on_Si": 0.27, "share_of_its_oxygens_on_Hf": 0.46}}, "Si_O_Si_bridges": 44, "oxygens_on_one_Si": 8, "O_O_bonds": 0}, "structure_from_the_learned_potentials": {"cell_angstrom": [10.5, 10.5, 29.0], "elements": "O O O O O Si O Si O O O O Si O Si O Si O Si O O O O Si O Si Si Si O Si O O O Si O Si Si O Si Si O O Si O O Si O Si O O O O O O O Si Si O O O O Si O O O O O O Si O O Si O O O O Hf O Hf Hf Hf Hf O O O O O O O Hf O O O O O O Hf O Hf Hf O O O O O O Hf O O O O Hf O Hf O O O Hf O Hf O O O O Hf O O O O O Hf Hf Hf O O Hf Hf O O Hf O Hf Hf Hf Ge O O Ge Ge O O O O O O Ge Ge O O O O Ge O Ge O O O Ge", "tags": "111010001010100110011111111010010001111111010010001100111010000001000010112111222221212221211121221211112122112121212222221122122212111112112112111111111111111111111111", "positions_angstrom": [[3.962, 1.907, 9.946], [2.592, 7.816, 9.867], [6.501, 9.402, 12.633], [7.817, 4.798, 7.906], [0.146, 4.381, 11.967], [1.522, 1.25, 6.155], [5.402, 3.393, 7.649], [4.64, 0.647, 6.286], [5.554, 2.68, 16.331], [2.52, 8.545, 5.335], [4.197, 4.851, 9.668], [1.077, 5.396, 6.636], [4.367, 0.462, 9.333], [9.558, 6.74, 7.867], [8.636, 4.002, 6.75], [9.399, 1.092, 9.28], [2.621, 7.926, 11.488], [3.071, 0.876, 6.041], [10.462, 2.067, 8.509], [3.797, 8.899, 12.091], [1.178, 8.512, 11.953], [7.586, 6.639, 9.74], [5.521, 2.424, 11.818], [0.366, 4.337, 10.4], [8.311, 2.174, 11.501], [0.438, 9.793, 12.674], [5.341, 8.958, 11.552], [1.106, 8.886, 6.053], [6.956, 4.912, 11.759], [4.436, 5.568, 5.654], [0.708, 10.421, 5.592], [0.603, 2.876, 9.766], [4.964, 9.688, 5.653], [10.241, 6.297, 6.448], [1.336, 2.779, 5.55], [8.091, 9.026, 12.335], [3.066, 5.136, 10.817], [8.326, 9.946, 11.0], [3.947, 2.413, 11.486], [9.134, 0.866, 10.873], [5.683, 7.382, 11.206], [9.538, 4.983, 9.817], [2.011, 4.146, 6.182], [0.037, 0.54, 11.679], [1.316, 8.785, 7.679], [4.153, 4.334, 8.134], [3.07, 1.376, 12.36], [5.995, 3.208, 6.125], [0.04, 7.7, 5.67], [4.352, 5.691, 7.275], [1.666, 5.202, 10.019], [9.447, 9.292, 13.237], [7.597, 3.036, 6.019], [9.241, 5.176, 5.78], [2.936, 10.24, 9.178], [10.451, 4.591, 13.54], [7.048, 6.481, 11.253], [9.753, 3.099, 7.491], [8.04, 7.374, 12.234], [5.626, 4.54, 5.26], [3.855, 8.33, 7.574], [4.02, 8.399, 5.944], [4.667, 7.1, 5.208], [5.421, 1.825, 5.521], [1.115, 1.322, 7.7], [5.311, 10.024, 10.301], [2.792, 3.655, 7.535], [5.012, 0.698, 7.871], [2.661, 8.774, 8.596], [3.067, 4.83, 5.14], [3.223, 3.827, 11.75], [8.626, 5.834, 8.836], [0.467, 5.577, 18.368], [2.02, 2.912, 19.831], [2.222, 1.968, 23.859], [3.736, 4.513, 15.111], [4.004, 9.218, 19.757], [5.526, 5.512, 20.246], [7.472, 8.366, 23.432], [2.22, 5.779, 22.336], [0.471, 8.367, 23.434], [0.472, 3.115, 23.434], [7.472, 6.893, 22.044], [9.188, 0.293, 20.103], [0.471, 9.617, 21.849], [7.429, 8.359, 15.358], [0.472, 1.644, 22.044], [5.722, 7.221, 23.858], [0.472, 4.367, 21.851], [5.808, 6.674, 18.658], [9.219, 9.66, 23.805], [4.584, 4.984, 17.877], [2.391, 5.511, 20.05], [0.395, 8.104, 18.173], [9.22, 1.968, 23.857], [9.229, 5.446, 20.248], [3.972, 8.366, 23.435], [7.47, 1.643, 22.043], [5.498, 1.422, 18.448], [5.72, 5.779, 22.336], [8.675, 10.019, 17.629], [7.439, 2.123, 18.372], [9.507, 3.011, 19.454], [4.026, 7.632, 18.383], [2.221, 7.219, 23.86], [9.177, 8.26, 19.979], [5.72, 0.53, 22.333], [9.221, 7.219, 23.859], [5.819, 8.216, 20.063], [2.157, 8.326, 19.956], [3.969, 4.365, 21.853], [0.416, 9.447, 19.711], [7.471, 9.616, 21.848], [2.032, 6.932, 18.399], [3.969, 9.616, 21.85], [7.451, 5.266, 18.423], [2.219, 9.661, 23.808], [2.22, 0.53, 22.334], [0.471, 6.894, 22.045], [9.221, 0.531, 22.333], [5.721, 1.97, 23.858], [5.72, 4.411, 23.81], [7.421, 7.804, 18.174], [6.872, 2.955, 13.954], [7.471, 3.115, 23.434], [3.971, 1.643, 22.045], [6.185, 10.071, 17.704], [3.971, 6.892, 22.048], [7.469, 4.366, 21.851], [2.218, 4.41, 23.811], [7.576, 3.842, 19.726], [9.221, 5.78, 22.335], [7.479, 9.366, 19.597], [9.885, 1.973, 16.447], [5.675, 2.984, 19.877], [0.509, 4.274, 19.814], [3.957, 4.073, 19.707], [9.22, 4.409, 23.807], [2.299, 0.268, 20.321], [9.327, 1.367, 18.204], [5.722, 9.661, 23.807], [9.206, 6.734, 18.514], [7.962, 6.421, 15.147], [3.971, 3.115, 23.435], [2.425, 1.351, 18.899], [7.268, 0.611, 15.345], [2.241, 1.728, 15.386], [2.863, 0.87, 14.007], [7.027, 3.175, 12.207], [9.189, 6.408, 16.536], [0.836, 0.673, 18.381], [1.214, 5.466, 14.097], [9.045, 5.281, 13.905], [5.736, 0.283, 20.142], [3.064, 6.398, 11.843], [5.048, 4.418, 16.251], [0.72, 2.591, 15.593], [1.328, 3.971, 16.485], [4.587, 0.717, 14.478], [1.502, 10.236, 13.827], [3.73, 2.514, 18.293], [2.156, 5.218, 15.541], [6.308, 5.522, 15.791], [6.009, 1.703, 14.879], [0.067, 3.052, 14.059], [2.39, 6.633, 16.457], [3.702, 0.128, 18.302], [7.375, 9.712, 16.433]]}, "structure_after_r2SCAN": {"cell_angstrom": [10.5, 10.5, 29.0], "elements": "O O O O O Si O Si O O O O Si O Si O Si O Si O O O O Si O Si Si Si O Si O O O Si O Si Si O Si Si O O Si O O Si O Si O O O O O O O Si Si O O O O Si O O O O O O Si O O Si O O O O Hf O Hf Hf Hf Hf O O O O O O O Hf O O O O O O Hf O Hf Hf O O O O O O Hf O O O O Hf O Hf O O O Hf O Hf O O O O Hf O O O O O Hf Hf Hf O O Hf Hf O O Hf O Hf Hf Hf Ge O O Ge Ge O O O O O O Ge Ge O O O O Ge O Ge O O O Ge", "tags": "111010001010100110011111111010010001111111010010001100111010000001000010112111222221212221211121221211112122112121212222221122122212111112112112111111111111111111111111", "positions_angstrom": [[4.013, 1.894, 9.961], [2.61, 7.822, 9.871], [6.574, 9.403, 12.647], [7.817, 4.798, 7.906], [0.243, 4.312, 11.992], [1.522, 1.25, 6.155], [5.402, 3.393, 7.649], [4.64, 0.647, 6.286], [5.754, 2.482, 16.374], [2.52, 8.545, 5.335], [4.214, 4.848, 9.665], [1.077, 5.396, 6.636], [4.392, 0.447, 9.342], [9.558, 6.74, 7.867], [8.636, 4.002, 6.75], [9.418, 1.086, 9.283], [2.668, 7.932, 11.492], [3.071, 0.876, 6.041], [10.462, 2.067, 8.509], [3.855, 8.892, 12.095], [1.23, 8.519, 11.965], [7.584, 6.624, 9.746], [5.61, 2.517, 11.765], [0.385, 4.34, 10.412], [8.404, 2.204, 11.506], [0.514, 9.817, 12.677], [5.405, 8.953, 11.571], [1.106, 8.886, 6.053], [7.071, 4.937, 11.85], [4.436, 5.568, 5.654], [0.708, 10.421, 5.592], [0.606, 2.892, 9.749], [4.964, 9.688, 5.653], [10.241, 6.297, 6.448], [1.336, 2.779, 5.55], [8.173, 9.043, 12.354], [3.091, 5.134, 10.821], [8.385, 9.977, 11.028], [4.031, 2.433, 11.487], [9.203, 0.882, 10.888], [5.753, 7.373, 11.269], [9.554, 5.008, 9.845], [2.011, 4.146, 6.182], [0.117, 0.552, 11.667], [1.316, 8.785, 7.679], [4.153, 4.334, 8.134], [3.224, 1.376, 12.395], [5.995, 3.208, 6.125], [0.04, 7.7, 5.67], [4.352, 5.691, 7.275], [1.687, 5.203, 10.03], [9.525, 9.337, 13.252], [7.597, 3.036, 6.019], [9.241, 5.176, 5.78], [2.953, 10.236, 9.183], [10.639, 4.499, 13.578], [7.13, 6.492, 11.291], [9.753, 3.099, 7.491], [8.162, 7.404, 12.194], [5.626, 4.54, 5.26], [3.855, 8.33, 7.574], [4.02, 8.399, 5.944], [4.667, 7.1, 5.208], [5.421, 1.825, 5.521], [1.115, 1.322, 7.7], [5.348, 10.004, 10.303], [2.792, 3.655, 7.535], [5.012, 0.698, 7.871], [2.661, 8.774, 8.596], [3.067, 4.83, 5.14], [3.261, 3.824, 11.75], [8.626, 5.834, 8.836], [0.731, 5.299, 18.464], [2.26, 2.613, 19.91], [2.494, 1.646, 23.958], [3.997, 4.397, 15.13], [4.276, 8.915, 19.857], [5.802, 5.206, 20.333], [7.743, 8.043, 23.531], [2.492, 5.457, 22.436], [0.743, 8.044, 23.534], [0.743, 2.793, 23.534], [7.744, 6.57, 22.143], [9.445, -0.004, 20.169], [0.742, 9.295, 21.949], [7.685, 8.187, 15.397], [0.744, 1.322, 22.144], [5.994, 6.898, 23.958], [0.744, 4.045, 21.951], [6.076, 6.388, 18.75], [9.491, 9.337, 23.905], [4.802, 4.71, 17.972], [2.649, 5.207, 20.153], [0.661, 7.831, 18.27], [9.492, 1.646, 23.957], [9.493, 5.151, 20.346], [4.244, 8.043, 23.535], [7.742, 1.321, 22.143], [5.762, 1.14, 18.555], [5.992, 5.457, 22.436], [8.931, 9.794, 17.644], [7.694, 1.865, 18.446], [9.772, 2.723, 19.561], [4.294, 7.344, 18.494], [2.493, 6.897, 23.96], [9.442, 7.969, 20.068], [5.992, 0.208, 22.433], [9.493, 6.896, 23.959], [6.1, 7.915, 20.154], [2.418, 8.028, 20.046], [4.241, 4.043, 21.952], [0.684, 9.159, 19.806], [7.742, 9.294, 21.948], [2.295, 6.653, 18.488], [4.241, 9.293, 21.95], [7.725, 4.976, 18.518], [2.49, 9.338, 23.908], [2.492, 0.208, 22.434], [0.743, 6.571, 22.144], [9.493, 0.208, 22.432], [5.993, 1.647, 23.958], [5.992, 4.089, 23.91], [7.689, 7.529, 18.261], [6.993, 2.812, 13.966], [7.743, 2.793, 23.534], [4.243, 1.321, 22.145], [6.432, 9.82, 17.754], [4.242, 6.57, 22.147], [7.741, 4.044, 21.95], [2.49, 4.088, 23.911], [7.836, 3.557, 19.817], [9.493, 5.457, 22.435], [7.744, 9.073, 19.683], [10.194, 1.826, 16.577], [5.935, 2.687, 19.975], [0.768, 3.991, 19.919], [4.219, 3.775, 19.809], [9.492, 4.086, 23.907], [2.561, -0.03, 20.418], [9.588, 1.11, 18.284], [5.993, 9.339, 23.907], [9.474, 6.45, 18.61], [8.181, 6.24, 15.287], [4.243, 2.792, 23.535], [2.685, 1.05, 18.989], [7.436, 0.432, 15.37], [2.472, 1.637, 15.418], [3.031, 0.797, 14.011], [7.122, 3.183, 12.24], [9.45, 6.162, 16.625], [1.089, 0.388, 18.484], [1.433, 5.35, 14.117], [9.241, 5.212, 13.951], [6.013, -0.024, 20.226], [3.099, 6.4, 11.838], [5.258, 4.214, 16.324], [0.949, 2.49, 15.64], [1.595, 3.86, 16.503], [4.761, 0.578, 14.441], [1.6, 10.256, 13.809], [3.994, 2.218, 18.397], [2.406, 5.096, 15.545], [6.537, 5.339, 15.957], [6.182, 1.532, 14.902], [0.242, 2.966, 14.127], [2.64, 6.471, 16.521], [3.963, -0.178, 18.412], [7.611, 9.54, 16.468]]}, "run_times": ["melt and quench of 2 cells with the learned potential PET-MAD, 64 runs (168 atoms): 2,081 to 5,471 s each on 4 vCPUs (AMD EPYC, Intel Xeon).", "r²SCAN relaxation, 127 runs (168 atoms): 105 to 749 s each on 16 vCPUs (AMD EPYC, Intel Xeon).", "HSE06 single point, 4 runs (168 atoms): 431 to 1,491 s each on 16 vCPUs (AMD EPYC, Intel Xeon)."]}